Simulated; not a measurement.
{"formula": "Mn23C6", "space_group": "Fm-3m", "property": "plasma frequency and Fermi velocity", "method": {"name": "r²SCAN", "program": "The DFT code and BoltzTraP2 26.3.1", "known_error": "In our tests on 28 metals, its plasma frequencies missed the measured ones by 13% in the median and were mostly too high, most of all in the magnets Fe and FeSn, at 1.7 and 2.6 times the measured."}, "notes": ["BoltzTraP2 interpolated the bands from 1063 irreducible k-points. The sums over the Fermi surface are at 300 K, without spin–orbit coupling, averaged over magnetic domains. The plasma frequency is Drude's, unscreened. All electrons are taken to have one mean free path λ, which isn't calculated. Correlations that make electrons heavier are left out.", "These are the figures of the magnetic order that is given, and can change much with that order.", "The remaining notes are on the crystal's structure and ground state.", "A non-collinear magnetic order, of which none was calculated, may be lower.", "r²SCAN can give a metal moments that are too large, or that the real one lacks, and can choose the wrong order.", "r²SCAN's large moments on Mn made several metals' volumes over 5% too large in our tests."], "caution": "The crystal's structure or ground state is in some doubt; see the notes after the results.", "structure": {"cell": {"a": 10.651}, "sites": [["Mn", "4a", 0, 0, 0], ["Mn", "8c", 0.25, 0.25, 0.25], ["Mn", "32f", 0.384, 0.384, 0.384], ["Mn", "48h", 0, 0.1687, 0.1687], ["C", "24e", 0.2832, 0, 0]], "relaxed_in": "r²SCAN", "starting_structure": "a measured one from the Crystallography Open Database"}, "values": {"plasma_frequency_eV": 1.34, "rms_fermi_velocity_1e5_m_per_s": 1.37, "resistivity_times_mean_free_path_1e-16_ohm_m2": 39.8, "spin_polarisation_of_current_percent": -32}, "ground_state": {"method": "r²SCAN", "program": "dft", "energy_above_hull_meV_per_atom": 94, "magnetic_order": "ferrimagnetic", "kind_of_order_is_decided_in_this_method": false}, "notes_on_the_results": {"notes": ["The mean plasma frequency is 0.78 eV for the majority spin and 1.09 eV for the minority spin, which add in squares. In these sums the two spins have 0.16 and 0.23 states per eV and atom, with root-mean-square velocities of 1.25 and 1.45 × 10⁵ m/s. With one relaxation time, the current's spin polarisation is 32%, in favour of the minority spin.", "The remaining notes are on the crystal's structure and ground state.", "The magnetic order is undecided, since the lowest states are too close to rank with confidence.", "In its magnetic order, a distortion strains the crystal by up to 0.4% and shifts atoms by up to 0.10 Å, which is averaged out in the structure that is given."]}, "run_times": {"this_property": ["r²SCAN single point with band energies, 18 runs (29 atoms, 7×7×7 k-mesh, spin-polarised): from 2.6 min (bands at 30 k-points) to 11 min (bands at 160 k-points) on 16 vCPUs, summing to 1.7 h.", "BoltzTraP2, band interpolation and Boltzmann transport, 5 runs (29 atoms): from 5 s (22 bands, 163 irreducible k-points) to 20 s (22 bands, 1,063 irreducible k-points) on 4 vCPUs (AMD EPYC), summing to 47 s.", "Together these used 28 vCPU-hours."]}}